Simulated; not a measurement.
{"formula": "K2OsF6", "space_group": "P-3m1", "property": "a calculation that gave no result", "of": {"calculation": "magnetocrystalline anisotropy", "settings": {"functional": "r2SCAN", "self-consistent": false}}, "method": {"name": "magnetocrystalline anisotropy, for the crystal as relaxed in r²SCAN", "program": "dft"}, "notes": ["The remaining notes are on the crystal's structure and ground state.", "With spin–orbit coupling a gap in r²SCAN is usually too narrow, so it needn't be nearer the real one than the gap without.", "The magnetic orders were compared without spin–orbit coupling, which is strong on Os, and can change which is lowest.", "r²SCAN can choose the wrong magnetic order, or give one to a crystal that really has none."], "caution": "The crystal's structure or ground state is in some doubt; see the notes after the results.", "structure": {"cell": {"a": 5.873, "c": 4.439}, "sites": [["K", "2d", "1/3", "2/3", 0.2891], ["Os", "1a", 0, 0, 0], ["F", "6i", 0.1652, 0.8348, 0.7767]], "relaxed_in": "r²SCAN", "starting_structure": "a calculated one, made by putting other elements into a structure from the Materials Project or the Crystallography Open Database and relaxing it with the learned potential PET-OMat"}, "ground_state": {"method": "r²SCAN", "program": "dft", "energy_above_hull_meV_per_atom": 0, "magnetic_order": "antiferromagnetic", "kind_of_order_is_decided_in_this_method": false}, "notes_on_the_results": {"notes": ["The anisotropy is not settled, since second variation couldn't be solved, and self-consistent runs alone aren't made for an order of so low a symmetry. The finest k-mesh has 75 points, with a smearing of 0.05 eV.", "The remaining notes are on the crystal's structure and ground state.", "Learned potentials relaxed some other structures of this formula and put them higher, and DFT didn't calculate them, so one may still be lower.", "The magnetic order is undecided, since the lowest states are too close to rank with confidence.", "The gap depends on the order: in r²SCAN and on the same k-points, another state, with a net moment of 2.0 μB per formula unit, has a gap that is 0.08 eV narrower.", "Without a U, the gap in r²SCAN of a compound with moments on an open d shell can be several times too narrow.", "By the formula's charges, its Os has four 5d electrons, and in an octahedron spin–orbit coupling usually leaves such an ion with no moment (J = 0). So the real crystal may well have no moments on Os, and no order of them. In our tests K₂OsBr₆ and Ba₂YIrO₆ kept their moments even with the coupling, though both are really non-magnetic (Warzanowski et al., doi:10.1103/PhysRevB.108.125120, 2023; and Hammerath et al., arXiv:1707.06027, 2017)."]}, "run_times": {"this_calculation": ["r²SCAN single point with force-theorem magnetic anisotropy, stopped by an error (18 atoms, 75 k-points, spin-polarised): 39 s on 16 vCPUs (Intel Xeon).", "r²SCAN single point (18 atoms, 75 k-points, spin-polarised): 30 s on 16 vCPUs (Intel Xeon).", "pymatgen, Ewald sums of magnetic dipoles: 1 s on 4 vCPUs (AMD EPYC).", "Together these used 18 vCPU-minutes."]}}